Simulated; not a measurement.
{"formula": "Y2Pt9Sb", "space_group": "P4/mmm", "property": "plasma frequency and Fermi velocity", "method": {"name": "r²SCAN", "program": "The DFT code and BoltzTraP2 26.3.1", "known_error": "In our tests on 28 metals, its plasma frequencies missed the measured ones by 13% in the median and were mostly too high, most of all in the magnets Fe and FeSn, at 1.7 and 2.6 times the measured."}, "notes": ["BoltzTraP2 interpolated the bands from 4416 irreducible k-points. The sums over the Fermi surface are at 300 K, without spin–orbit coupling. The plasma frequency is Drude's, unscreened. All electrons are taken to have one mean free path λ, which isn't calculated. Correlations that make electrons heavier are left out."], "values": {"plasma_frequency_eV": 3.03, "rms_fermi_velocity_1e5_m_per_s": 3.61, "resistivity_times_mean_free_path_1e-16_ohm_m2": 22.4, "lowest_plasma_frequency_eV": 2.88, "highest_plasma_frequency_eV": 3.1, "resistivity_times_mean_free_path_along_best_axis_1e-16_ohm_m2": 21.9, "resistivity_times_mean_free_path_along_worst_axis_1e-16_ohm_m2": 23.5}, "structure": {"cell": {"a": 4.083, "c": 12.221}, "sites": [["Y", "2g", 0, 0, 0.3343], ["Pt", "1c", 0.5, 0.5, 0], ["Pt", "2e", 0, 0.5, 0.5], ["Pt", "2h", 0.5, 0.5, 0.3291], ["Pt", "4i", 0, 0.5, 0.1616], ["Sb", "1a", 0, 0, 0]], "relaxed_in": "r²SCAN", "starting_structure": "a calculated one from the Alexandria database"}, "ground_state": {"method": "r²SCAN", "program": "dft", "energy_above_hull_meV_per_atom": 47, "magnetic_order": "none"}, "notes_on_the_results": {"notes": ["The plasma frequency is 3.10 eV in the ab plane and 2.88 along c, with a root mean square of 3.03. On their own k-mesh, these sums have 0.46 states per eV and atom at the Fermi level.", "The resistivity times λ is 21.9 × 10⁻¹⁶ Ω m² in the ab plane and 23.5 along c, with a harmonic mean of 22.4."]}, "run_times": {"this_property": ["r²SCAN single point with band energies (12 atoms, 256 k-points, bands at 50 k-points): 39 s on 4 vCPUs (Intel Xeon).", "r²SCAN single point with band energies, 16 runs (12 atoms, 256 k-points): from 10 s (bands at 112 k-points) to 63 s (bands at 736 k-points) on 16 vCPUs, summing to 8.6 min.", "BoltzTraP2, band interpolation and Boltzmann transport, 5 runs (12 atoms, 9 bands): from 4 s (50 irreducible k-points) to 22 s (1,656 irreducible k-points) on 4 vCPUs (AMD EPYC), summing to 46 s.", "BoltzTraP2, band interpolation and Boltzmann transport (12 atoms, 9 bands, 4,416 irreducible k-points): 2.3 min on 32 vCPUs (AMD EPYC).", "Together these used 3.6 vCPU-hours."]}}